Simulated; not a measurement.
{"formula": "ScHf2P", "space_group": "Cmcm", "property": "Bader charges", "method": {"name": "r²SCAN, with Bader's analysis of the density", "program": "our DFT code", "known_error": "In our tests on over 100 crystals, our DFT code's and VASP's mean charges of an element differed by 0.01 e in the median, and by about 0.3 e at most, in perchlorates, where our DFT code's match a calculation with all the electrons."}, "notes": ["A Bader charge is not an oxidation state: in a salt it's usually smaller, and in an alloy it also counts how the atoms share the space.", "Our own script averages the atoms' charges, and gives any maximum of the density on a bond between two like atoms of a non-metal or metalloid to those atoms.", "Electrons between the atoms, as in an electride, count as an atom's unless the density has a maximum there.", "The values leave out spin–orbit coupling."], "caution": "The crystal's structure or ground state is in some doubt; see the notes after the results.", "structure": {"cell": {"a": 3.543, "b": 10.626, "c": 8.309}, "sites": [["Sc", "4c", 0, 0.066, 0.25], ["Hf", "8f", 0, 0.3605, 0.047], ["P", "4c", 0, 0.7649, 0.25]], "relaxed_in": "r²SCAN", "starting_structure": "a calculated one from the Alexandria database"}, "values": {"mean_charges_e": {"Sc": 1.34, "Hf": 0.35, "P": -2.04}, "mean_basin_volumes_Å3": {"Sc": 12.5, "Hf": 21.5, "P": 22.7}}, "ground_state": {"method": "r²SCAN", "program": "our DFT code", "energy_above_hull_meV_per_atom": 51, "magnetic_order": "ferromagnetic", "kind_of_order_is_decided_in_this_method": false}, "notes_on_the_results": {"notes": ["The remaining notes are on the crystal's structure and ground state.", "The magnetic order is undecided, since the lowest states are too close to rank with confidence. DFT often gives a metal weak moments that the real one lacks, so this one's may not be real."]}, "run_times": {"this_property": ["Our DFT code, r²SCAN single point with Bader charges (8 atoms, 576 k-points, spin-polarised): 58 s on 16 vCPUs (AMD EPYC)."]}}